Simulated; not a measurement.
{"formula": "Al2V4O9", "space_group": "C2/c", "property": "refractive index and optical absorption", "method": {"name": "r²SCAN+U by independent particles, moved to HSE06's gap, without excitons, local fields, phonons or spin–orbit coupling", "program": "dft", "known_error": "We have no test on magnets, and in our tests on 54 other crystals with direct gaps over 1.2 eV, it missed the refractive index measured below the gap by 3% on average."}, "notes": ["HSE06 can hold up moments and open a false gap in a compound that is really a metal, as many with one d electron or a mixed valence are.", "The onsets share the error of HSE06's gap. In our tests on seven magnetic oxides of Ti or V, HSE06's gap was 0.9 to 2.2 eV wider than the measured one.", "The remaining notes are on the crystal's structure and ground state.", "In our tests on oxides, the gap in r²SCAN with a U missed measured ones by 0.5 eV on average, and was about as often too wide as too narrow.", "r²SCAN+U can choose the wrong magnetic order, or give one to a crystal that really has none.", "With a U, an order of the d orbitals can distort a crystal far more than it really does."], "caution": "Some of these results are doubtful; see the notes after them.", "structure": {"cell": {"a": 8.612, "b": 4.951, "c": 13.522, "beta": 90.79}, "sites": [["Al", "8f", 0.001, 0.0047, 0.1504], ["V", "8f", 0.1643, 0.5, 0.0169], ["V", "8f", 0.165, 0.4909, 0.8139], ["O", "4e", 0, 0.2917, 0.25], ["O", "8f", 0.0098, 0.3272, 0.914], ["O", "8f", 0.1467, 0.1419, 0.7525], ["O", "8f", 0.1605, 0.1953, 0.4141], ["O", "8f", 0.1735, 0.1471, 0.0859]], "relaxed_in": "r²SCAN+U (U = 1 eV on V)", "starting_structure": "a calculated one from the Alexandria database"}, "values": {"refractive_index_at_long_wavelengths": 2.19, "electronic_permittivity": 4.79, "refractive_index_at_589_nm": 2.39, "refractive_index_at_589_nm_by_polarisation": {"at 5° from a": 2.22, "nearly perpendicular to the ab plane": 2.37, "along b": 2.57}, "birefringence_at_long_wavelengths": 0.14, "birefringence_at_589_nm": 0.348, "abbe_number": null, "onset_of_direct_absorption_at_1_per_μm_eV": 2.34, "onset_above_band_gap_eV": 0.01, "onset_of_direct_absorption_at_10_per_μm_eV": 2.67, "direct_absorption_at_589_nm_per_μm": 0, "efficiency_of_an_ideal_solar_cell_0.5_μm_thick_by_direct_absorption_percent": 15.6}, "ground_state": {"method": "r²SCAN+U", "program": "dft", "energy_above_hull_meV_per_atom": 30, "magnetic_order": "antiferromagnetic", "kind_of_order_is_decided_in_this_method": false}, "notes_on_the_results": {"notes": ["Every transition is moved up by 1.45 eV, which makes the least direct gap 2.34 eV, as in HSE06. That is also its band gap, to within 0.02 eV.", "The transition across r²SCAN+U's least direct gap is weak: its Kane energy 2|p|²/m is 0.05 eV, as a mean over polarisations. No transition at that point up to 3.0 eV higher has a mean Kane energy of 1 eV.", "Some polarisation reaches 1 per μm at 2.34 eV, and at 2.68 eV all of them do, a spread of 0.34 eV. The first polarisation lies along b and the last at 5° from a, 90° apart.", "Up to 9 eV, the mean ε₂, smoothed, has peaks of 2.7 at 2.8 eV, 2.5 at 3.5 eV and 2.6 at 6.3 eV.", "The mean index rises by 0.1434 from 656 to 486 nm, for an Abbe number of 9.7, which doesn't count, since the crystal absorbs at or near those wavelengths.", "Sunlight (AM1.5G) offers 8.5 mA/cm² above the band gap of 2.33 eV, of which a film 500 nm thick on a mirror, with no reflection at its front, absorbs 8.3. With only the radiative loss of a perfect absorber with that gap, a film's efficiency would be 15.6%. That is as uncertain as the absorption near the edge.", "The shift exceeds the gap that it corrects, so the strength of the absorption near the edge is uncertain. Where that absorption is strong, the index is uncertain too, even at long wavelengths. In a magnet one shift for all transitions is crude, and those within an ion's own shell, which colour many such crystals, are missing.", "The remaining notes are on the crystal's structure and ground state.", "The crystal's relaxation began in space group P-3c1 with 30 atoms in the primitive cell, and didn't keep that symmetry.", "The magnetic order is undecided, since the states that were compared may fill their orbitals differently.", "In rougher runs, whose k-points may differ, another magnetic order has nearly the lowest one's energy, and a gap in r²SCAN+U that is about 0.5 eV wider.", "Against the structure on which the magnetic orders were first compared, the lowest one's relaxation shifts atoms by up to 0.05 Å."]}, "run_times": {"this_property": ["HSE06 single point with band energies (60 atoms, 18 k-points, bands at 1 k-point, spin-polarised): 2.0 min on 32 vCPUs (AMD EPYC).", "r²SCAN+U single point with independent-particle optics, 2 runs (60 atoms, 72 k-points, spin-polarised): 2.8 min (1 k-point for the optics, 152 empty bands) and 2.1 h (222 empty bands) on 16 vCPUs (AMD EPYC).", "Together these used 35 vCPU-hours."]}}